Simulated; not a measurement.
{"formula": "SrYCuTeSe2", "space_group": "Cmcm", "property": "Bader charges", "method": {"name": "r²SCAN+rVV10, with Bader's analysis of the density", "program": "our DFT code", "known_error": "In our tests on over 100 crystals, our DFT code's and VASP's mean charges of an element differed by 0.01 e in the median, and by about 0.3 e at most, in perchlorates, where our DFT code's match a calculation with all the electrons."}, "notes": ["A Bader charge is not an oxidation state: in a salt it's usually smaller, and in an alloy it also counts how the atoms share the space.", "Our own script averages the atoms' charges, and gives any maximum of the density on a bond between two like atoms of a non-metal or metalloid to those atoms.", "The values leave out spin–orbit coupling.", "The remaining notes are on the crystal's structure and ground state.", "r²SCAN+rVV10 puts Cu's and Ag's filled d levels too high, so such a compound's gap is typically 0.6 to 1.1 eV too narrow, and can close."], "values": {"mean_charges_e": {"Sr": 1.51, "Y": 1.92, "Cu": 0.19, "Te": -1.1, "Se": -1.26}, "mean_basin_volumes_Å3": {"Sr": 19.9, "Y": 15.3, "Cu": 15.0, "Te": 39.0, "Se": 35.1}}, "structure": {"cell": {"a": 4.127, "b": 13.916, "c": 11.101}, "sites": [["Sr", "4c", 0, 0.2251, 0.25], ["Y", "4a", 0, 0, 0], ["Cu", "4c", 0, 0.5261, 0.25], ["Te", "4c", 0, 0.9097, 0.25], ["Se", "8f", 0, 0.3689, 0.5724]], "relaxed_in": "r²SCAN+rVV10", "starting_structure": "a calculated one from the Open Quantum Materials Database"}, "ground_state": {"method": "r²SCAN+rVV10", "program": "our DFT code", "energy_above_hull_meV_per_atom": 31, "magnetic_order": "none"}, "run_times": {"this_property": ["Our DFT code, r²SCAN+rVV10 single point with Bader charges (12 atoms, 144 k-points): 44 s on 4 vCPUs (AMD EPYC)."]}}